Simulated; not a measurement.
{"formula": "MnRuSe2", "space_group": "P-4m2", "property": "magnetic ground state among collinear orders", "method": {"name": "r²SCAN+rVV10", "program": "dft", "known_error": "On metals of V to Ni other than oxides and halides in our tests, it told rightly whether a magnet has a net moment or is an antiferromagnet in 82 of 96, made strong magnets' net moments 14% too large on average, and gave moments to 13 of 22 that have no magnetic order. Its competing phases and elements may have used any of our builds. Put on one zero, their energies agreed within 0.13 meV per atom in nine of ten, but about one magnetic run in fifty ended in another state."}, "notes": ["The moments are spins alone, and a site's is that within a sphere whose radius is about 0.4 of its atom's shortest bond.", "Plain r²SCAN's moments in the antiferromagnetic metals that we tested were about right where the measured ones are large, but 1 to 2 μB too high where those are about 2 μB or less. Plain r²SCAN also gives moments, small or large, to many metals that have no magnetic order.", "Without a U, r²SCAN+rVV10 can turn an insulating sulfide or selenide with moments into a metal, as r²SCAN did GaV₄S₈ in our tests, though most such metals had no gap in HSE06 either."], "caution": "Some of these results are doubtful; see the notes after them.", "structure": {"cell": {"a": 3.812, "c": 5.62}, "sites": [["Mn", "1a", 0, 0, 0], ["Ru", "1b", 0.5, 0.5, 0], ["Se", "2g", 0, 0.5, 0.2738]], "relaxed_in": "r²SCAN+rVV10", "starting_structure": "a calculated one from the Alexandria database"}, "values": {"magnetic_order": "antiferromagnetic", "kind_of_order_is_decided_in_this_method": true, "net_moment_μB_per_formula_unit": 0.0, "site_moments_μB": {"Mn": [3.24, -3.24], "Ru": [0.77, -0.77], "Se": [0.12, -0.12]}, "list_of_orders": [{"order": "the ground state's order (spins opposed in none of the Mn–Mn pairs at 3.81 Å and all at 5.64 Å)", "energy_meV_per_magnetic_atom": -3.6}, {"order": "spins opposed in none of the Mn–Mn pairs at 3.81 Å and half at 5.64 Å", "energy_meV_per_magnetic_atom": -1.8}, {"order": "parallel spins on Mn with Ru opposed", "energy_meV_per_magnetic_atom": 0}, {"order": "spins opposed in 1/4 of the Mn–Mn pairs at 3.81 Å and all at 5.64 Å (0.8 μB on only half of the Ru)", "energy_meV_per_magnetic_atom": 23}, {"order": "spins opposed in all of the Mn–Mn pairs at 3.81 Å and none at 5.64 Å (no moment on Ru)", "energy_meV_per_magnetic_atom": 103}]}, "ground_state": {"method": "r²SCAN+rVV10", "program": "dft", "energy_above_hull_meV_per_atom": 312}, "notes_on_the_results": {"notes": ["By their coarse meshes of k-points, the list's energies can be several meV off.", "Spins are opposed in all of the Mn–Ru pairs at 2.70 Å and in none of the Mn–Mn pairs at 3.81 Å.", "This is the lowest state found from 13 collinear starts. The list's distances and energies, per Mn or Ru atom, are from rougher runs with fewer k-points, on the structure relaxed from parallel spins. With the two compared states relaxed and with the full k-points, this state lies 5.5 meV per Mn or Ru atom below the state whose large Mn spins are parallel. The list leaves out further states, from +60 up.", "The ground state leaves out spin–orbit coupling, which is strong on Ru, and can change or remove the moments, and with them the order and any gap."]}}